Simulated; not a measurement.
{"series": "Hf0.5Zr0.5O2 with n Zn on cation sites and n anion vacancies, in a cell of 32 formula units, stress-free", "what_changes": "the number n", "about": "These values are gathered from the members' own records, and the series may have further members that aren't given here. A pair of members is compared in the methods that have both. The methods disagree on it if two put it in opposite orders, each by more than any stated margin, and it's otherwise too close to tell if one is within that margin. Signs are counted likewise. A percentage is null where the mean size is within the margin. Agreement between methods doesn't show that they're right.", "quantities": [{"quantity": "the monoclinic (P2₁/c) phase's energy over the polar phase's, in meV per formula unit", "methods_and_checks": ["DFT, from structures that the learned potential PET-MAD proposed. Each semilocal functional has its own relaxations, and any other method is a single point on those of r²SCAN+rVV10. The nearest checks against measurements follow, for r²SCAN+rVV10. The tetragonal phase's energy over the monoclinic's at 0 K, against the heats of that change in hot HfO2 and ZrO2: 28% too high on 2 values (mark 30%); the change is 98% off. This missed our marks. Whether the dopants with which one lab found a high remanent polarisation (Y, La, Sr, Ba, Nd, Sm and Er) favour polar over monoclinic HfO2, at 6.25%, more than those with a low one (Al, Ga, In, Mg, Co and Ni): 42 of 42 pairs go the right way. This met our marks. The order within either group wasn't tested. Which way HfO2's phases move with more Y, Sr, Ba, Mg or Ce, against experiment: 5 of 6 go the right way. This met our marks. The wrong one is Mg's."], "members": [{"member": "n = 0 (Hf16Zr16O64)", "r²SCAN+rVV10": -38.9, "r²SCAN": -55.7, "PBEsol": -56.4, "LDA": -44.2, "HSE06": -65.6}, {"member": "n = 1 (Zr16Hf15ZnO63)", "r²SCAN+rVV10": -37.9, "r²SCAN": -54.0, "PBEsol": -54.5, "LDA": -42.3, "HSE06": -65.5}, {"member": "n = 2 (Hf15Zr15Zn2O62)", "r²SCAN": -50.8, "PBEsol": -51.5, "LDA": -39.2, "HSE06": -62.6}, {"member": "n = 3 (Zr15Hf14Zn3O61)", "r²SCAN": -48.3, "PBEsol": -46.5, "LDA": -33.4, "HSE06": -59.8}]}, {"quantity": "the tetragonal (P4₂/nmc) phase's energy over the polar phase's, in meV per formula unit", "methods_and_checks": ["DFT, from structures that the learned potential PET-MAD proposed. Each semilocal functional has its own relaxations, and any other method is a single point on those of r²SCAN+rVV10. The nearest checks against measurements follow, for r²SCAN+rVV10. The tetragonal phase's energy over the monoclinic's at 0 K, against the heats of that change in hot HfO2 and ZrO2: 28% too high on 2 values (mark 30%); the change is 98% off. This missed our marks. Whether the dopants with which one lab found a high remanent polarisation (Y, La, Sr, Ba, Nd, Sm and Er) favour polar over monoclinic HfO2, at 6.25%, more than those with a low one (Al, Ga, In, Mg, Co and Ni): 42 of 42 pairs go the right way. This met our marks. The order within either group wasn't tested. Which way HfO2's phases move with more Y, Sr, Ba, Mg or Ce, against experiment: 5 of 6 go the right way. This met our marks. The wrong one is Mg's."], "members": [{"member": "n = 0 (Hf16Zr16O64)", "r²SCAN+rVV10": 53.9, "r²SCAN": 56.4, "PBEsol": 50.5, "LDA": 39.2, "HSE06": 54.2}, {"member": "n = 1 (Zr16Hf15ZnO63)", "r²SCAN+rVV10": 33.9, "r²SCAN": 36.3, "PBEsol": 31.6, "LDA": 19.6, "HSE06": 34.7}, {"member": "n = 2 (Hf15Zr15Zn2O62)", "r²SCAN": 9.7, "PBEsol": 3.8, "LDA": -8.0, "HSE06": 7.6}, {"member": "n = 3 (Zr15Hf14Zn3O61)", "note": "Its own record lists a doubt. The cell that is listed as tetragonal is so only on average. It has distorted with the cell's own period, and only 39% of the Hf and Zr that could have eight bonds keep them. An undistorted tetragonal phase would lie higher.", "r²SCAN": -35.5, "PBEsol": -38.0, "LDA": -45.4, "HSE06": -36.6}]}, {"quantity": "the polar phase's gap, in eV", "methods_and_checks": ["DFT, from structures that the learned potential PET-MAD proposed. Each semilocal functional has its own relaxations, and any other method is a single point on those of r²SCAN+rVV10. The gap counts a defect's level. The nearest checks against measurements follow. The HSE06 gap, against a film of Hf0.5Zr0.5O2: 6% too high on 1 value (mark 10%). This met our marks."], "members": [{"member": "n = 0 (Hf16Zr16O64)", "r²SCAN+rVV10": 4.58, "r²SCAN": 4.58, "PBEsol": 4.03, "LDA": 4.05, "HSE06": 5.72}, {"member": "n = 1 (Zr16Hf15ZnO63)", "r²SCAN+rVV10": 3.95, "r²SCAN": 4.02, "PBEsol": 3.55, "LDA": 3.52, "HSE06": 5.14}, {"member": "n = 2 (Hf15Zr15Zn2O62)", "r²SCAN+rVV10": 4.03, "r²SCAN": 4.09, "PBEsol": 3.6, "LDA": 3.59, "HSE06": 5.21}, {"member": "n = 3 (Zr15Hf14Zn3O61)", "r²SCAN+rVV10": 3.84, "r²SCAN": 3.92, "PBEsol": 3.4, "LDA": 3.37, "HSE06": 5.03}], "agreement": {"margin": 0.03, "all methods": {"on_each_member's_sign": {"agree": 4, "disagree": 0}, "on_each_pair's_order": {"agree": 6, "disagree": 0}}, "r²SCAN against r²SCAN+rVV10": {"on_each_member's_sign": {"agree": 4, "disagree": 0}, "on_each_pair's_order": {"agree": 6, "disagree": 0}, "mean_difference": 0.0525, "mean_absolute_difference_as_percent_of_the_mean_size": 1.3, "mean_absolute_difference_in_changes_between_members_as_percent_of_their_mean_size": 10.9}, "PBEsol against r²SCAN+rVV10": {"on_each_member's_sign": {"agree": 4, "disagree": 0}, "on_each_pair's_order": {"agree": 6, "disagree": 0}, "mean_difference": -0.455, "mean_absolute_difference_as_percent_of_the_mean_size": 11.1, "mean_absolute_difference_in_changes_between_members_as_percent_of_their_mean_size": 20.0}, "LDA against r²SCAN+rVV10": {"on_each_member's_sign": {"agree": 4, "disagree": 0}, "on_each_pair's_order": {"agree": 6, "disagree": 0}, "mean_difference": -0.468, "mean_absolute_difference_as_percent_of_the_mean_size": 11.4, "mean_absolute_difference_in_changes_between_members_as_percent_of_their_mean_size": 14.3}, "HSE06 against r²SCAN+rVV10": {"on_each_member's_sign": {"agree": 4, "disagree": 0}, "on_each_pair's_order": {"agree": 6, "disagree": 0}, "mean_difference": 1.17, "mean_absolute_difference_as_percent_of_the_mean_size": 28.7, "mean_absolute_difference_in_changes_between_members_as_percent_of_their_mean_size": 7.0}}}, {"quantity": "the barrier to uniform reversal by the tetragonal structure, in meV per formula unit", "methods_and_checks": ["DFT, from structures that the learned potential PET-MAD proposed. Each semilocal functional has its own relaxations, and any other method is a single point on those of r²SCAN+rVV10. A barrier is its top over the starting state, so it leaves out the larger climb from any lower structure on the way. Barriers have no measured values. The nearest checks against measurements follow, for r²SCAN+rVV10. The steepest slope of a uniform reversal's energy against its polarisation, on the route where it's least, against the coercive fields along c of (111) HfO2 films with Ce, Y or Zr: 7.7 times as large on 5 values (mark 50%). This missed our marks. Films switch by nuclei and moving walls."], "members": [{"member": "n = 0 (Hf16Zr16O64)", "r²SCAN+rVV10": 62.2, "r²SCAN": 61.1, "PBEsol": 59.2, "LDA": 56.9, "HSE06": 59.4}, {"member": "n = 1 (Zr16Hf15ZnO63)", "r²SCAN+rVV10": 46.7, "r²SCAN": 45.9, "PBEsol": 44.4, "LDA": 40.5, "HSE06": 44.0}, {"member": "n = 2 (Hf15Zr15Zn2O62)", "r²SCAN+rVV10": 36.3, "r²SCAN": 38.2, "PBEsol": 35.3, "LDA": 29.0, "HSE06": 36.8}, {"member": "n = 3 (Zr15Hf14Zn3O61)", "note": "No value, as the reversed state relaxed to a structure nearer to the cubic phase."}], "agreement": {"margin": 2.0, "all methods": {"on_each_member's_sign": {"agree": 3, "disagree": 0}, "on_each_pair's_order": {"agree": 3, "disagree": 0}}, "r²SCAN against r²SCAN+rVV10": {"on_each_member's_sign": {"agree": 3, "disagree": 0}, "on_each_pair's_order": {"agree": 3, "disagree": 0}, "mean_difference": 0.0, "mean_absolute_difference_as_percent_of_the_mean_size": 2.6, "mean_absolute_difference_in_changes_between_members_as_percent_of_their_mean_size": 11.6}, "PBEsol against r²SCAN+rVV10": {"on_each_member's_sign": {"agree": 3, "disagree": 0}, "on_each_pair's_order": {"agree": 3, "disagree": 0}, "mean_difference": -2.1, "mean_absolute_difference_as_percent_of_the_mean_size": 4.3, "mean_absolute_difference_in_changes_between_members_as_percent_of_their_mean_size": 7.7}, "LDA against r²SCAN+rVV10": {"on_each_member's_sign": {"agree": 3, "disagree": 0}, "on_each_pair's_order": {"agree": 3, "disagree": 0}, "mean_difference": -6.27, "mean_absolute_difference_as_percent_of_the_mean_size": 12.9, "mean_absolute_difference_in_changes_between_members_as_percent_of_their_mean_size": 7.7}, "HSE06 against r²SCAN+rVV10": {"on_each_member's_sign": {"agree": 3, "disagree": 0}, "on_each_pair's_order": {"agree": 3, "disagree": 0}, "mean_difference": -1.67, "mean_absolute_difference_as_percent_of_the_mean_size": 4.1, "mean_absolute_difference_in_changes_between_members_as_percent_of_their_mean_size": 12.7}}}, {"quantity": "the barrier to uniform reversal across the cation planes, in meV per formula unit", "methods_and_checks": ["DFT, from structures that the learned potential PET-MAD proposed. Each semilocal functional has its own relaxations, and any other method is a single point on those of r²SCAN+rVV10. A barrier is its top over the starting state, so it leaves out the larger climb from any lower structure on the way. Barriers have no measured values. The nearest checks against measurements follow, for r²SCAN+rVV10. The steepest slope of a uniform reversal's energy against its polarisation, on the route where it's least, against the coercive fields along c of (111) HfO2 films with Ce, Y or Zr: 7.7 times as large on 5 values (mark 50%). This missed our marks. Films switch by nuclei and moving walls."], "members": [{"member": "n = 0 (Hf16Zr16O64)", "r²SCAN+rVV10": 148.2, "r²SCAN": 161.8, "PBEsol": 152.4, "LDA": 148.3, "HSE06": 181.5}, {"member": "n = 1 (Zr16Hf15ZnO63)", "r²SCAN+rVV10": 141.3, "r²SCAN": 153.0, "PBEsol": 143.7, "LDA": 141.1, "HSE06": 170.3}, {"member": "n = 2 (Hf15Zr15Zn2O62)", "r²SCAN+rVV10": 159.6, "r²SCAN": 169.4, "PBEsol": 157.5, "LDA": 157.5, "HSE06": 184.1}, {"member": "n = 3 (Zr15Hf14Zn3O61)", "note": "No value, as the reversed state relaxed to a structure nearer to the tetragonal phase."}], "agreement": {"margin": 2.0, "all methods": {"on_each_member's_sign": {"agree": 3, "disagree": 0}, "on_each_pair's_order": {"agree": 3, "disagree": 0}}, "r²SCAN against r²SCAN+rVV10": {"on_each_member's_sign": {"agree": 3, "disagree": 0}, "on_each_pair's_order": {"agree": 3, "disagree": 0}, "mean_difference": 11.7, "mean_absolute_difference_as_percent_of_the_mean_size": 7.8, "mean_absolute_difference_in_changes_between_members_as_percent_of_their_mean_size": 20.8}, "PBEsol against r²SCAN+rVV10": {"on_each_member's_sign": {"agree": 3, "disagree": 0}, "on_each_pair's_order": {"agree": 3, "disagree": 0}, "mean_difference": 1.5, "mean_absolute_difference_as_percent_of_the_mean_size": 1.9, "mean_absolute_difference_in_changes_between_members_as_percent_of_their_mean_size": 34.4}, "LDA against r²SCAN+rVV10": {"on_each_member's_sign": {"agree": 3, "disagree": 0}, "on_each_pair's_order": {"agree": 3, "disagree": 0}, "mean_difference": -0.733, "mean_absolute_difference_as_percent_of_the_mean_size": 0.5, "mean_absolute_difference_in_changes_between_members_as_percent_of_their_mean_size": 12.0}, "HSE06 against r²SCAN+rVV10": {"on_each_member's_sign": {"agree": 3, "disagree": 0}, "on_each_pair's_order": {"agree": 3, "disagree": 0}, "mean_difference": 28.9, "mean_absolute_difference_as_percent_of_the_mean_size": 19.3, "mean_absolute_difference_in_changes_between_members_as_percent_of_their_mean_size": 48.1}}}, {"quantity": "the barrier on the lowest free path found, in meV per formula unit", "methods_and_checks": ["DFT, from structures that the learned potential PET-MAD proposed. Each semilocal functional has its own relaxations, and any other method is a single point on those of r²SCAN+rVV10. A barrier is its top over the starting state, so it leaves out the larger climb from any lower structure on the way. On a free path the rows of atoms needn't reverse in step, so its barrier depends on the cell's size. The main method is r²SCAN+rVV10. The other methods have only the saddle that is highest in the main one. Barriers have no measured values. The nearest checks against measurements follow, for r²SCAN+rVV10. The steepest slope of a uniform reversal's energy against its polarisation, on the route where it's least, against the coercive fields along c of (111) HfO2 films with Ce, Y or Zr: 7.7 times as large on 5 values (mark 50%). This missed our marks. Films switch by nuclei and moving walls."], "members": [{"member": "n = 0 (Hf16Zr16O64)", "r²SCAN+rVV10": 56.8, "r²SCAN": 61.4, "PBEsol": 56.3, "LDA": 55.9}, {"member": "n = 1 (Zr16Hf15ZnO63)", "r²SCAN+rVV10": 39.4, "r²SCAN": 39.1, "PBEsol": 36.7, "LDA": 33.0, "HSE06": 37.2}, {"member": "n = 2 (Hf15Zr15Zn2O62)", "r²SCAN+rVV10": 25.2, "r²SCAN": 25.6, "PBEsol": 23.8, "LDA": 19.6, "HSE06": 23.3}, {"member": "n = 3 (Zr15Hf14Zn3O61)", "note": "No value, for a reason that its own record gives."}]}, {"quantity": "the polarisation that reverses by the tetragonal structure, in μC/cm²", "methods_and_checks": ["DFT, from structures that the learned potential PET-MAD proposed. Each semilocal functional has its own relaxations, and any other method is a single point on those of r²SCAN+rVV10. The nearest checks against measurements follow, for r²SCAN+rVV10. The polarisation by the tetragonal route, against spontaneous ones inferred from Y-doped HfO2 films: 12% off on 3 values (mark 20%). This met our marks. That polarisation, against √3 times the remanent one of (111) HfO2 films with Ce, Y or Zr: 2.1 times as large on 5 values (mark 20%); the changes are 46% off; 2 of 2 go the right way. This missed our marks. A remanent value counts only the part of a film that is polar and switches."], "members": [{"member": "n = 0 (Hf16Zr16O64)", "r²SCAN+rVV10": 53.8, "r²SCAN": 52.0, "PBEsol": 54.5, "LDA": 56.7}, {"member": "n = 1 (Zr16Hf15ZnO63)", "r²SCAN+rVV10": 49.3, "r²SCAN": 47.7, "PBEsol": 50.1, "LDA": 52.0}, {"member": "n = 2 (Hf15Zr15Zn2O62)", "r²SCAN+rVV10": 45.5, "r²SCAN": 44.1, "PBEsol": 46.2, "LDA": 47.6}, {"member": "n = 3 (Zr15Hf14Zn3O61)", "note": "No value, as the reversed state relaxed to a structure nearer to the cubic phase."}], "agreement": {"margin": 0.3, "all methods": {"on_each_member's_sign": {"agree": 3, "disagree": 0}, "on_each_pair's_order": {"agree": 3, "disagree": 0}}, "r²SCAN against r²SCAN+rVV10": {"on_each_member's_sign": {"agree": 3, "disagree": 0}, "on_each_pair's_order": {"agree": 3, "disagree": 0}, "mean_difference": -1.6, "mean_absolute_difference_as_percent_of_the_mean_size": 3.2, "mean_absolute_difference_in_changes_between_members_as_percent_of_their_mean_size": 4.8}, "PBEsol against r²SCAN+rVV10": {"on_each_member's_sign": {"agree": 3, "disagree": 0}, "on_each_pair's_order": {"agree": 3, "disagree": 0}, "mean_difference": 0.733, "mean_absolute_difference_as_percent_of_the_mean_size": 1.5, "mean_absolute_difference_in_changes_between_members_as_percent_of_their_mean_size": 1.2}, "LDA against r²SCAN+rVV10": {"on_each_member's_sign": {"agree": 3, "disagree": 0}, "on_each_pair's_order": {"agree": 3, "disagree": 0}, "mean_difference": 2.57, "mean_absolute_difference_as_percent_of_the_mean_size": 5.2, "mean_absolute_difference_in_changes_between_members_as_percent_of_their_mean_size": 9.6}}}, {"quantity": "the polarisation that reverses across the cation planes, in μC/cm²", "methods_and_checks": ["DFT, from structures that the learned potential PET-MAD proposed. Each semilocal functional has its own relaxations, and any other method is a single point on those of r²SCAN+rVV10. The nearest checks against measurements follow, for r²SCAN+rVV10. The polarisation by the tetragonal route, against spontaneous ones inferred from Y-doped HfO2 films: 12% off on 3 values (mark 20%). This met our marks. That polarisation, against √3 times the remanent one of (111) HfO2 films with Ce, Y or Zr: 2.1 times as large on 5 values (mark 20%); the changes are 46% off; 2 of 2 go the right way. This missed our marks. A remanent value counts only the part of a film that is polar and switches."], "members": [{"member": "n = 0 (Hf16Zr16O64)", "r²SCAN+rVV10": 67.3, "r²SCAN": 68.5, "PBEsol": 67.0, "LDA": 66.7}, {"member": "n = 1 (Zr16Hf15ZnO63)", "r²SCAN+rVV10": 66.6, "PBEsol": 66.3, "LDA": 66.3}, {"member": "n = 2 (Hf15Zr15Zn2O62)", "r²SCAN+rVV10": 69.5, "r²SCAN": 70.4, "PBEsol": 69.1, "LDA": 69.8}, {"member": "n = 3 (Zr15Hf14Zn3O61)", "note": "No value, as the reversed state relaxed to a structure nearer to the tetragonal phase."}]}]}